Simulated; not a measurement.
{"formula": "K2YSbSe4", "space_group": "P2/m", "property": "electric field gradients and quadrupole couplings", "method": {"name": "r²SCAN+rVV10", "program": "dft", "known_error": "In our tests on 74 crystals, 83 quadrupole couplings of various elements lay typically 10% from the measured ones, and within 25% four times in five, though small ones can be far off."}, "notes": ["The gradients are for atoms at rest. Vzz is the tensor's principal value of largest size. A coupling is the size of eQVzz/h, for the isotope's tabulated quadrupole moment Q (Stone, IAEA, INDC(NDS)-0833, 2021). A site's number counts its element's sites in the structure's order.", "Spin–orbit coupling is left out, which can move the gradients at and beside Sb. In our tests it moved some heavy elements' by next to nothing, and Bi's in Bi₂Se₃ by over half.", "The remaining notes are on the crystal's structure and ground state.", "The gap in r²SCAN+rVV10 is typically 20 to 30% too narrow, by our tests."], "structure": {"cell": {"a": 7.288, "b": 4.176, "c": 7.918, "beta": 107.58}, "sites": [["K", "1a", 0, 0, 0], ["K", "1e", 0.5, 0.5, 0], ["Y", "1f", 0, 0.5, 0.5], ["Sb", "1g", 0.5, 0, 0.5], ["Se", "2m", 0.2349, 0, 0.7077], ["Se", "2n", 0.2617, 0.5, 0.2911]], "relaxed_in": "r²SCAN+rVV10", "starting_structure": "a calculated one from the Alexandria database"}, "values": {"sites": {"K1": {"Vzz_1e21_V_per_m2": -1.37, "asymmetry": 0.11, "isotope": "39K", "quadrupole_coupling_size_MHz": 2.0, "highest_NQR_line_MHz": 1.0}, "K2": {"Vzz_1e21_V_per_m2": -1.45, "asymmetry": 0.02, "isotope": "39K", "quadrupole_coupling_size_MHz": 2.12, "highest_NQR_line_MHz": 1.06}, "Y": {"Vzz_1e21_V_per_m2": 1.66, "asymmetry": 0.27}, "Sb": {"Vzz_1e21_V_per_m2": 1.88, "asymmetry": 0.65, "Vzz_axis": "at 38° to its shortest bond (to Se)", "isotope": "121Sb", "quadrupole_coupling_size_MHz": 24.7, "highest_NQR_line_MHz": 6.92}, "Se1": {"Vzz_1e21_V_per_m2": 14.7, "asymmetry": 0.02}, "Se2": {"Vzz_1e21_V_per_m2": -15.1, "asymmetry": 0.15}}}, "ground_state": {"method": "r²SCAN+rVV10", "program": "dft", "energy_above_hull_meV_per_atom": 11, "magnetic_order": "none"}, "notes_on_the_results": {"notes": ["By Löwdin's projections, Sb's p orbital along the axis of Vzz holds 0.76 electrons, and the two across it 0.78 each on average. These counts move charge from anions to cations, so they compare only between sites with like neighbours, and to about 0.03 electron. In our tests an imbalance of under 0.2 electron followed the gradient poorly."]}, "run_times": {"this_property": ["r²SCAN+rVV10 single point with electric field gradients (8 atoms, 168 k-points): 14 s on 4 vCPUs (AMD EPYC).", "r²SCAN+rVV10 single point (8 atoms, 168 k-points): 34 s on 4 vCPUs (Intel Xeon).", "Together these used 3.2 vCPU-minutes."]}}